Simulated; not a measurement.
{"formula": "SrPdGaSn", "space_group": "R3m", "property": "Bader charges", "method": {"name": "r²SCAN, with Bader's analysis of the density", "program": "our DFT code", "known_error": "In our tests on over 100 crystals, our DFT code's and VASP's mean charges of an element differed by 0.01 e in the median, and by about 0.3 e at most, in perchlorates, where our DFT code's match a calculation with all the electrons."}, "notes": ["A Bader charge is not an oxidation state: in a salt it's usually smaller, and in an alloy it also counts how the atoms share the space.", "Our own script averages the atoms' charges, and gives any maximum of the density on a bond between two like atoms of a non-metal or metalloid to those atoms.", "Electrons between the atoms, as in an electride, count as an atom's unless the density has a maximum there.", "The values leave out spin–orbit coupling."], "values": {"mean_charges_e": {"Sr": 1.38, "Pd": -1.01, "Ga": -0.1, "Sn": -0.27}, "mean_basin_volumes_Å3": {"Sr": 21.1, "Pd": 25.0, "Ga": 21.1, "Sn": 32.1}}, "structure": {"cell": {"a": 4.407, "c": 17.721}, "sites": [["Sr", "3a", 0, 0, 0], ["Pd", "3a", 0, 0, 0.1932], ["Ga", "3a", 0, 0, 0.5489], ["Sn", "3a", 0, 0, 0.7965]], "relaxed_in": "r²SCAN", "starting_structure": "a calculated one from the Alexandria database"}, "ground_state": {"method": "r²SCAN", "program": "our DFT code", "energy_above_hull_meV_per_atom": 52, "magnetic_order": "none"}, "run_times": {"this_property": ["Our DFT code, r²SCAN single point with Bader charges (4 atoms, 2,560 k-points): 35 s on 4 vCPUs (AMD EPYC)."]}}